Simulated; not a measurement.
{"formula": "NaYbS2", "space_group": "R-3m", "property": "a calculation that gave no result", "of": {"calculation": "quasi-harmonic phonons", "settings": {"functional": "r2SCAN", "axes": true}}, "method": {"name": "quasi-harmonic phonons, for the crystal as relaxed in r²SCAN", "program": "dft"}, "notes": ["The remaining notes are on the crystal's structure and ground state.", "r²SCAN binds trivalent Yb too weakly, by about 0.6 eV for each Yb atom beyond its usual error, and divalent YbCl₂ by 0.4, in our tests against measurement. It also puts Yb's filled 4f levels too high, which narrows the gap of a compound of divalent Yb or closes it.", "r²SCAN can give a metal moments that are too large, or that the real one lacks, and can choose the wrong order."], "caution": "Some of these results are doubtful; see the notes after them.", "structure": {"cell": {"a": 3.95, "c": 19.53}, "sites": [["Na", "3a", 0, 0, 0], ["Yb", "3b", 0, 0, 0.5], ["S", "6c", 0, 0, 0.2415]], "relaxed_in": "r²SCAN", "starting_structure": "a measured one from the Crystallography Open Database"}, "ground_state": {"method": "r²SCAN", "program": "dft", "energy_above_hull_meV_per_atom": 0, "magnetic_order": "antiferromagnetic"}, "notes_on_the_results": {"notes": ["The expansion isn't settled, since in at least one of its runs a moment ended 1.5 μB from its value in the relaxed crystal, because either the moments are delicate or that run settled in another magnetic state.", "The remaining notes are on the crystal's structure and ground state.", "Learned potentials relaxed some other structures of this formula and put them higher, and DFT didn't calculate them, so one may still be lower.", "With an open 4f shell on Yb, the crystal may really have a gap: in our tests r²SCAN left none in NaYbS₂, to which HSE06 gave 2.2 eV."]}, "run_times": {"this_calculation": ["The learned potential PET-OMat, relaxation, and quasi-harmonic phonons in supercells (8-atom unit cell): 1.9 min on 4 vCPUs (AMD EPYC).", "r²SCAN single point, 27 runs (spin-polarised): from 65 s (16 atoms, 280 k-points) to 26 min (32 atoms, 50 k-points) on 16 vCPUs, summing to 98 min.", "r²SCAN single point, 25 runs (32 atoms, 50 k-points, spin-polarised): 4.8 to 96 min each on 32 vCPUs, summing to 7.9 h.", "r²SCAN single point, with its SCF unconverged, 39 runs (32 atoms, 50 k-points, spin-polarised): 7.8 min to 1.8 h each on 16 vCPUs, summing to 16 h.", "Together these used 537 vCPU-hours."]}}